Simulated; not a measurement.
{"material": "A free film of rutile (P4₂/mnm) TiO2 with (110) faces, 4 layers of cations thick, in a 2×1 cell, at its crystal's own lattice, with 1 × (O replaced by 2 Cl) on each face of the cell", "series": ["A free film of rutile (P4₂/mnm) TiO2 with (110) faces, 4 layers of cations thick, in a 2×1 cell, at its crystal's own lattice, with both faces ended alike. What changes is the ending.", "A free film of a compound in the phase rutile (P4₂/mnm) with (110) faces, 4 layers of cations thick, in a 2×1 cell, at its crystal's own lattice, with 1 × (O replaced by 2 Cl) on each face of the cell. What changes is the compound."], "method": "Plane-wave PAW DFT in VASP 6.6.1, with static nuclei and a 600 eV cutoff, on a neutral periodic film of Ti16O30Cl4 with 14 Å of vacuum and a dipole correction. It was cut from the crystal's r²SCAN+rVV10 structure (indexed on a cell of 4.584, 4.584 and 2.951 Å at 90.0°, 90.0° and 90.0°), with a face of 5.901 × 6.483 Å at 90.0°. Energies are on a 2×1 k-mesh that is shifted off Γ. Levels are on a 2×2 one with Γ, which can miss a band's edge, and so are HSE06's energies, as differences from r²SCAN+rVV10's. One-shot HSE06 is HSE06's energy and levels on r²SCAN+rVV10's orbitals, without self-consistency. There is no vibrational energy, substrate or electrode. The learned potential PET-MAD, with an electrostatic term of ours, relaxed 429 arrangements of a face on 1 cut of the crystal, with the inside held, and then 45 whole films. With its steps, r²SCAN+rVV10 relaxed 2 structures, and this is the lowest that keeps the phase. The others ended +0.25 eV from it. No larger cell was searched, and no other phase unless the film fell into it. Its cations were cut only as they can be in the face's smallest cell. Every atom was free, with no symmetry. The other functionals' values are single points on that structure and on its crystal's. By our own marks, a film keeps its phase if at most a twentieth of its middle layers' bonds break, as few are new, and as vectors they lie within 0.35 Å of the crystal's on average. A bond that moves by over 1.2 Å counts as broken.", "known_errors": ["We have no measured energy for this sort of ending.", "The crystals' ionisation energies in HSE06, one-shot or self-consistent, against 9 from photoemission on oxides and GaN: 7% off on average (our mark is 10%), and 3 are too large in size; the changes between them are 71% off (mark 50%), and 24 of 27 go the right way. This missed our marks.", "A search with twice the effort, from another seed, found a lower form, by over 0.02 J/m², in 3 of 34 films with an ending or moved ions that keep their phase. The largest gain was 0.09 J/m², or 8% of their mean surface energy.", "The records give the forms so found, but a film with no such start may have missed as much.", "In PBEsol, Quantum ESPRESSO's energies for each area differ from VASP's by 1.1% on average, in 82 of our bare films.", "On average over the 83 of our bare TiO2 films that had both, one-shot HSE06 differs from self-consistent HSE06 by 1.2% in the energy for each area, -0.04 eV (-0.4%) in the ionisation energy and +0.40 eV (+10.1%) in the gap.", "All these functionals put the anatase, brookite and α-PbO₂-type crystals under rutile, but calorimetry has the first two 27 and 7 meV per cation over it (Ranade et al., 2002), so comparisons of TiO2's phases are biased against rutile."], "thickness_at_the_crystal's_density_nm": 1.3, "r²SCAN+rVV10_phase": "Of the 60 bonds that its middle has as cut, it has broken 0, and it has made 0 new. As vectors they lie 0.12 Å from the crystal's. The coordination there is 5.8. So it keeps its phase.", "energies": {"about": "The film's energy over that of its crystal and the gases, for the area of its two faces, so it's their mean. The cell takes up 4 HCl and gives off 2 H2O, as free molecules at 0 K.", "surface_energy_J_per_m2": {"r²SCAN+rVV10": 0.458, "r²SCAN": 0.324, "PBEsol": 0.256, "LDA": 0.376, "one-shot HSE06": 0.245, "HSE06": 0.254, "spread_as_percent_of_the_main_value": 47}, "the_compound's_usual_phase": "rutile (P4₂/mnm)", "the_film's_energy_over_that_phase's_crystal_and_the_gases_meV_per_cation": {"r²SCAN+rVV10": 136.7, "r²SCAN": 96.8, "PBEsol": 76.4, "LDA": 112.4, "one-shot HSE06": 73.1, "HSE06": 75.8}, "coverage": "2.61 × (O replaced by 2 Cl) per nm²", "energy_of_the_change_from_the_bare_film_eV": {"for": "each (O replaced by 2 Cl)", "r²SCAN+rVV10": -0.897, "r²SCAN": -0.652, "PBEsol": -0.639, "LDA": -0.941, "one-shot HSE06": -0.52, "HSE06": -0.534, "methods_agree_on_the_sign": "yes"}}, "r²SCAN+rVV10_stress": {"about": "The film's stress beyond its crystal's, as the mean of its two faces. It's positive where a face would shrink, and x is along the cell's first axis.", "surface_stress_N_per_m": {"xx": -0.25, "yy": 1.35, "xy": 0.0}}, "levels_eV": {"the_top's_vacuum_over_the_bottom's": {"r²SCAN+rVV10": 0.0, "r²SCAN": 0.0, "PBEsol": 0.0, "LDA": 0.0, "HSE06": 0.0}, "about_the_edges": "Against the vacuum beside each face. The film's own edges are its last filled and first empty levels, wherever in the film they lie. The crystal's edges are those of the bulk, placed by the mean potential at the middle layers' cations, so they leave out surface states and confinement.", "the_film's_own_edges": {"r²SCAN+rVV10": {"top": {"ionisation_energy": 8.31, "electron_affinity": 5.88}, "bottom": {"ionisation_energy": 8.31, "electron_affinity": 5.88}, "gap": 2.42}, "one-shot HSE06": {"top": {"ionisation_energy": 8.99, "electron_affinity": 4.96}, "bottom": {"ionisation_energy": 8.99, "electron_affinity": 4.96}, "gap": 4.03}, "HSE06": {"top": {"ionisation_energy": 9.04, "electron_affinity": 5.45}, "bottom": {"ionisation_energy": 9.04, "electron_affinity": 5.45}, "gap": 3.59}}, "the_crystal's_edges": {"r²SCAN+rVV10": {"top": {"ionisation_energy": 8.12, "electron_affinity": 5.93}, "bottom": {"ionisation_energy": 8.12, "electron_affinity": 5.93}, "gap": 2.2}, "one-shot HSE06": {"top": {"ionisation_energy": 8.8, "electron_affinity": 4.99}, "bottom": {"ionisation_energy": 8.8, "electron_affinity": 5.0}, "gap": 3.81}, "HSE06": {"top": {"ionisation_energy": 8.86, "electron_affinity": 5.49}, "bottom": {"ionisation_energy": 8.86, "electron_affinity": 5.49}, "gap": 3.37}}, "change_in_the_crystal's_ionisation_energy_from_the_bare_film_as_the_faces'_mean": {"r²SCAN+rVV10": 0.65, "one-shot HSE06": 0.65, "HSE06": 0.65, "methods_agree_on_the_sign": "yes"}}, "r²SCAN+rVV10_structure": {"about": "Coordinations are Hoppe's effective ones, with their weighted bond lengths. An anion's charge is Bader's, with its hydrogens'. A face's anions are those down to 1.2 Å under its outer layer of cations.", "space_group_within_0.05_A": "Pmmn", "its_cut_leaves_two_like_faces": true, "the_crystal": {"coordination": 6.0, "bond_A": 1.954, "bader_charge_e": 2.37, "anions": ["8 O on 3 cations at 1.95 Å, -1.19 e"]}, "layers_of_cations_from_the_top": {"coordination": [5.3, 5.8, 5.8, 5.3], "bond_A": [1.981, 1.948, 1.948, 1.981], "bader_charge_e": [2.3, 2.35, 2.35, 2.3]}, "spacings_between_them_A": [3.295, 3.279, 3.295], "their_changes_from_the_crystal's_percent": [1.7, 1.2, 1.7], "each_face's_anions_and_any_foreign_ones_inside": {"top": ["1 Cl on 1 cation at 2.20 Å, -0.49 e", "1 Cl on 2 cations at 2.43 Å, -0.60 e", "1 O on 2 cations at 1.80 Å, -0.97 e", "4 O on 3 cations at 1.97 Å, -1.20 e"], "bottom": ["1 Cl on 1 cation at 2.20 Å, -0.49 e", "1 Cl on 2 cations at 2.43 Å, -0.60 e", "1 O on 2 cations at 1.80 Å, -0.97 e", "4 O on 3 cations at 1.97 Å, -1.20 e"]}, "cell_A": [[5.901, 0.0, 0.0], [0.0, 6.483, 0.0], [0.0, 0.0, 28.8]], "fractional_positions": {"Cl": "0.4995 0.4965 0.7564; 0.9996 0.9963 0.7360; 0.4994 0.4972 0.2640; 0.9994 0.9983 0.2436", "O": "0.4995 0.9962 0.7126; 0.2456 0.6886 0.6722; 0.7533 0.6885 0.6722; 0.2458 0.3039 0.6722; 0.7532 0.3038 0.6722; 0.9995 0.9964 0.6282; 0.4995 0.9962 0.6263; 0.9995 0.4968 0.5997; 0.4994 0.4970 0.5995; 0.2483 0.1923 0.5574; 0.7506 0.1922 0.5574; 0.2483 0.8016 0.5573; 0.7508 0.8015 0.5573; 0.4995 0.4969 0.5117; 0.9994 0.4968 0.5116; 0.4994 0.9973 0.4884; 0.9995 0.9973 0.4883; 0.2505 0.6925 0.4427; 0.7482 0.6926 0.4427; 0.7482 0.3019 0.4426; 0.2507 0.3018 0.4426; 0.9994 0.9972 0.4005; 0.4994 0.9971 0.4002; 0.9994 0.4975 0.3736; 0.4994 0.4976 0.3718; 0.2532 0.1897 0.3279; 0.7455 0.1898 0.3278; 0.2532 0.8050 0.3278; 0.7456 0.8050 0.3278; 0.9994 0.4974 0.2874", "Ti": "0.4995 0.4962 0.6800; 0.7319 0.9963 0.6720; 0.2672 0.9962 0.6720; 0.9995 0.4963 0.6613; 0.9998 0.9973 0.5635; 0.7364 0.4972 0.5553; 0.2626 0.4972 0.5552; 0.4998 0.9967 0.5536; 0.9995 0.4971 0.4464; 0.7625 0.9972 0.4448; 0.2363 0.9974 0.4447; 0.4995 0.4973 0.4364; 0.4993 0.9973 0.3387; 0.7671 0.4974 0.3280; 0.2318 0.4974 0.3279; 0.9993 0.9975 0.3200"}}, "run_times": ["a crystal's r²SCAN+rVV10 relaxation in VASP, with steps from PET-MAD, 2 runs (6 atoms): 218 to 370 s each on 8 vCPUs (AMD EPYC, Intel Xeon).", "a search of the faces with the learned potential PET-MAD, 5 runs (24 to 50 atoms): 127 to 359 s each on 16 vCPUs (AMD EPYC, Intel Xeon).", "a film's r²SCAN+rVV10 relaxation in VASP, with steps from PET-MAD (24 atoms): 396 s on 8 vCPUs (Intel Xeon).", "a film's r²SCAN+rVV10 relaxation in VASP, with steps from PET-MAD, 2 runs (50 atoms): 1,285 to 1,392 s each on 16 vCPUs (AMD EPYC, Intel Xeon).", "relaxations with the learned potential PET-MAD (50 atoms): 27 s on 8 vCPUs (AMD EPYC).", "a film's single points in VASP, in r²SCAN+rVV10, r²SCAN, PBEsol and the LDA, with Bader's charges by critic2 (50 atoms): 1,000 s on 16 vCPUs (AMD EPYC).", "a film's one-shot HSE06 single point in VASP, after one in r²SCAN+rVV10, 2 runs (24 to 50 atoms): 349 to 1,353 s each on 16 vCPUs (AMD EPYC).", "a film's HSE06 single point in VASP, after one in r²SCAN+rVV10 (50 atoms): 7,230 s on 32 vCPUs (AMD EPYC).", "a crystal's single points in VASP, in r²SCAN+rVV10, r²SCAN, PBEsol and the LDA, with Bader's charges by critic2, 3 runs (6 to 12 atoms): 115 to 170 s each on 8 vCPUs (AMD EPYC).", "a crystal's one-shot HSE06 single point in VASP, after one in r²SCAN+rVV10, 3 runs (6 to 12 atoms): 105 to 351 s each on 8 vCPUs (AMD EPYC).", "a crystal's HSE06 single point in VASP, after one in r²SCAN+rVV10, 2 runs (6 to 12 atoms): 1,236 to 2,568 s each on 16 vCPUs (AMD EPYC).", "a crystal's HSE06 single point in VASP, after one in r²SCAN+rVV10 (6 atoms): 2,179 s on 32 vCPUs (AMD EPYC).", "a film's single points in VASP, in r²SCAN+rVV10, r²SCAN, PBEsol and the LDA, with Bader's charges by critic2 (24 atoms): 628 s on 8 vCPUs (AMD EPYC).", "a film's HSE06 single point in VASP, after one in r²SCAN+rVV10 (24 atoms): 3,894 s on 16 vCPUs (AMD EPYC).", "a crystal's r²SCAN+rVV10 relaxation in VASP, with steps from PET-MAD, 2 runs (12 to 24 atoms): 394 to 976 s each on 16 vCPUs (AMD EPYC, Intel Xeon).", "a molecule's r²SCAN+rVV10 relaxation in VASP, and its single points in the other functionals, 2 runs (2 to 3 atoms): 239 to 457 s each on 16 vCPUs (AMD EPYC)."]}